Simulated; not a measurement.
{"formula": "La8GaSn2", "space_group": "C2/m", "property": "orbital make-up of the electronic states", "method": {"name": "r²SCAN, with Löwdin's projections of the states", "program": "our DFT code", "known_error": "In our tests on 61 crystals, our DFT code and VASP agreed within 0.05 eV on a centre and 1 point on a share nine times in ten, but another choice of orbitals often changes a share by 10 to 60% of itself, and typically moves a centre by 0.1 eV, or by 0.3 for an early metal's d and 0.7 for a metal's p."}, "notes": ["Our DFT code projects the states on free atoms' orbitals, made orthogonal by Löwdin's method, and our own script averages over energy, so counts and shares are approximate.", "A shell's centre is the mean energy of the middle 80% of its filled states, over all its element's atoms, and its marks are the means around their 10% and 90% points. Its count includes its share of the bonds, so a formally empty shell has one too.", "Energies are from the Fermi level, and states are counted down to −12 eV, or −17 for La 5d, Ga 4s, Ga 4p, Sn 5s and Sn 5p. A shell may have gaps between its marks, so its centre is a mean and needn't be a level. Weight in a distant band can pull a mark far out, and the centre too.", "Densities of states are of both spins, and are converged to about 5%, except beside narrow peaks and in dips. Those at the Fermi level are averaged over about 0.1 eV, so beside a steep edge they take in its tail.", "The rest of the states lies in shells that aren't named, such as most elements' outer s, or in no orbital, as between the atoms. Most metals' empty p shells aren't projected on, so their neighbours' counts and shares take in part of that weight.", "The d shell of La is wide enough to take in part of the neighbours' states, so its weight in the filled states and at the Fermi level can be too high.", "The f shell of La is empty in the free atom, so its count is mixed in from other states, and its weight in the filled states and at the Fermi level depends much on the projection.", "These states are calculated without spin–orbit coupling, which would split Sn 5p."], "caution": "The crystal's structure or ground state is in some doubt; see the notes after the results.", "structure": {"cell": {"a": 19.852, "b": 5.386, "c": 7.079, "beta": 108.22}, "sites": [["La", "4i", 0.0873, 0, 0.4626], ["La", "4i", 0.1548, 0, 0.9902], ["La", "4i", 0.2833, 0, 0.6953], ["La", "4i", 0.4968, 0, 0.2295], ["Ga", "2a", 0, 0, 0], ["Sn", "4i", 0.3291, 0, 0.2704]], "relaxed_in": "r²SCAN", "starting_structure": "a calculated one from the Alexandria database"}, "values": {"filled_shells": {"La 5d": {"electrons_per_atom": 2.2, "centre_eV": -1.3, "lower_mark_eV": -3.9, "upper_mark_eV": -0.2}, "La 4f": {"electrons_per_atom": 0.1, "centre_eV": -0.95, "lower_mark_eV": -2.7, "upper_mark_eV": -0.1}, "Ga 4s": {"electrons_per_atom": 1.1, "centre_eV": -5.96, "lower_mark_eV": -6.1, "upper_mark_eV": -5.5}, "Ga 4p": {"electrons_per_atom": 2.0, "centre_eV": -1.41, "lower_mark_eV": -2.4, "upper_mark_eV": -0.5}, "Sn 5s": {"electrons_per_atom": 1.3, "centre_eV": -7.21, "lower_mark_eV": -7.4, "upper_mark_eV": -6.9}, "Sn 5p": {"electrons_per_atom": 2.8, "centre_eV": -1.99, "lower_mark_eV": -2.7, "upper_mark_eV": -1.0}}, "states_at_the_fermi_level_per_eV_per_atom": 1.01, "mean_states_per_eV_per_atom_in_ranges_from_the_fermi_level": {"−1.5 to 0 eV": 0.94, "−0.3 to 0 eV": 0.92, "0 to 0.3 eV": 1.1, "0 to 1.5 eV": 1.6}, "shares_at_the_fermi_level_percent": {"La 5d": 77, "La 4f": 8, "Sn 5p": 3, "Ga 4p": 2, "the rest": 9}, "states_at_the_fermi_level_per_eV_per_atom_of_its_element": {"La 5d": 1.07, "La 4f": 0.11, "Ga 4s": 0.019, "Ga 4p": 0.27, "Sn 5s": 0.021, "Sn 5p": 0.17}}, "ground_state": {"method": "r²SCAN", "program": "our DFT code", "energy_above_hull_meV_per_atom": 60, "magnetic_order": "ferromagnetic", "kind_of_order_is_decided_in_this_method": false}, "notes_on_the_results": {"notes": ["Within 1.5 eV of the Fermi level the density of states, per eV and atom and averaged over about 0.1 eV, is highest (3.19) at the upper end of that range. Within 1.5 eV of the Fermi level it is lowest (0.68) at −1.10 eV.", "The remaining notes are on the crystal's structure and ground state.", "The magnetic order is undecided, since the lowest states are too close to rank with confidence. DFT often gives a metal weak moments that the real one lacks, so this one's may not be real."]}, "run_times": {"this_property": ["Our DFT code, r²SCAN single point with density of states (11 atoms, 294 k-points, 1,690-point k-mesh for the density of states, spin-polarised): 5.4 min on 16 vCPUs (AMD EPYC)."]}}